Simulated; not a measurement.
{"formula": "CeNbN3", "space_group": "P2_1/m", "property": "electric field gradients and quadrupole couplings", "method": {"name": "r²SCAN", "program": "dft", "known_error": "In our tests on 74 crystals, 83 quadrupole couplings of various elements lay typically 10% from the measured ones, and within 25% four times in five, though small ones can be far off."}, "notes": ["The gradients are for atoms at rest. Vzz is the tensor's principal value of largest size. A coupling is the size of eQVzz/h, for the isotope's tabulated quadrupole moment Q (Stone, IAEA, INDC(NDS)-0833, 2021). A site's number counts its element's sites in the structure's order.", "Spin–orbit coupling is left out, which can move the gradients at and beside Ce. In our tests it moved some heavy elements' by next to nothing, and Bi's in Bi₂Se₃ by over half.", "The remaining notes are on the crystal's structure and ground state.", "The gap in r²SCAN is typically 20 to 30% too narrow, by our tests."], "caution": "Some of these results are doubtful; see the notes after them.", "structure": {"cell": {"a": 5.557, "b": 3.806, "c": 7.649, "beta": 105.45}, "sites": [["Ce", "2e", 0.2155, 0.25, 0.3733], ["Nb", "2e", 0.4148, 0.25, 0.8289], ["N", "2e", 0.0876, 0.25, 0.6753], ["N", "2e", 0.4363, 0.25, 0.1131], ["N", "2e", 0.5675, 0.25, 0.6249]], "relaxed_in": "r²SCAN", "starting_structure": "a calculated one, made by putting other elements into a structure from the Materials Project or the Crystallography Open Database and relaxing it with the learned potential PET-OMat"}, "values": {"sites": {"Ce": {"Vzz_1e21_V_per_m2": 21.5, "asymmetry": 0.74}, "Nb": {"Vzz_1e21_V_per_m2": -9.97, "asymmetry": 0.67, "Vzz_axis": "at 63° to its shortest bond (to N)", "isotope": "93Nb", "quadrupole_coupling_size_MHz": 77.2, "highest_NQR_line_MHz": 12.4}, "N1": {"Vzz_1e21_V_per_m2": -2.07, "asymmetry": 0.19, "isotope": "14N", "quadrupole_coupling_size_MHz": 1.02, "highest_NQR_line_MHz": 0.818}, "N2": {"Vzz_1e21_V_per_m2": -1.07, "asymmetry": 0.98, "isotope": "14N", "quadrupole_coupling_size_MHz": 0.531, "highest_NQR_line_MHz": 0.528}, "N3": {"Vzz_1e21_V_per_m2": -1.47, "asymmetry": 0.29, "isotope": "14N", "quadrupole_coupling_size_MHz": 0.727, "highest_NQR_line_MHz": 0.598}}}, "ground_state": {"method": "r²SCAN", "program": "dft", "energy_above_hull_meV_per_atom": 30, "magnetic_order": "none"}, "notes_on_the_results": {"notes": ["By Löwdin's projections, Nb's d orbitals hold 3.47 electrons, and dxy + dx²−y² − (dxz + dyz)/2 − dz² is +0.01, with z along the axis of Vzz. These counts move charge from anions to cations, so they compare only between sites with like neighbours, and to about 0.03 electron. A positive imbalance makes Vzz more positive, but uneven p orbitals, which aren't counted, often outweigh it.", "Where the asymmetry is near 1, Vzz's sign and axis say little.", "The remaining notes are on the crystal's structure and ground state.", "The crystal lies 30 meV per atom above another structure of this formula, one from our own calculations in space group Pnma."]}, "run_times": {"this_property": ["r²SCAN single point with electric field gradients (10 atoms, 240 k-points): 41 s on 4 vCPUs (Intel Xeon).", "r²SCAN single point (10 atoms, 240 k-points): 49 s on 4 vCPUs (Intel Xeon).", "Together these used 6.0 vCPU-minutes."]}}